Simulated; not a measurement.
{"formula": "Ti6RuSb2", "space_group": "P-62m", "property": "a calculation that gave no result", "of": {"calculation": "magnetocrystalline anisotropy", "settings": {"functional": "r2SCAN", "self-consistent": false}}, "method": {"name": "magnetocrystalline anisotropy, for the crystal as relaxed in r²SCAN", "program": "dft"}, "caution": "The crystal's structure or ground state is in some doubt; see the notes after the results.", "structure": {"cell": {"a": 7.386, "c": 3.407}, "sites": [["Ti", "3f", 0.3959, 0, 0], ["Ti", "3g", 0.7515, 0, 0.5], ["Ru", "1a", 0, 0, 0], ["Sb", "2d", "1/3", "2/3", 0.5]], "relaxed_in": "r²SCAN", "starting_structure": "a calculated one from the Open Quantum Materials Database"}, "ground_state": {"method": "r²SCAN", "program": "dft", "energy_above_hull_meV_per_atom": 92, "magnetic_order": "antiferromagnetic", "kind_of_order_is_decided_in_this_method": false}, "notes_on_the_results": {"notes": ["The anisotropy is not settled, since the spins' response to spin–orbit coupling could not be solved.", "The remaining notes are on the crystal's structure and ground state.", "The magnetic order is undecided, since the lowest states are too close to rank with confidence. DFT often gives a metal weak moments that the real one lacks, so this one's may not be real."]}, "run_times": {"this_calculation": ["r²SCAN single point with force-theorem magnetic anisotropy, stopped by an error (18 atoms, 150 k-points, spin-polarised): 2.9 min on 16 vCPUs (AMD EPYC)."]}}